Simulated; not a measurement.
{"material": "amorphous Hf₇₅Mg₂₅ oxide", "family": "amorphous high-κ oxides", "design": {"base": "Hf", "second": "Mg", "second_percent": 25, "third": null, "third_percent": 0, "fourth": null, "fourth_percent": 0, "nitrogen": 0}, "nominal_atomic_percent": {"Hf": 27.27, "Mg": 9.09, "O": 63.64}, "method": "One cell of this glass, which learned potentials quenched from the melt and DFT then relaxed. One cell's values scatter about the glass's. Springs kept the hot anions from pairing. So fast a quench leaves more disorder than a real glass has, and the composition may really crystallise or unmix. VASP then calculated the cells in r²SCAN+rVV10 at one k-point, without spin. A cell counts as relaxed if no force is over 0.15 eV/Å. A learned potential proposes how the ions follow a strain or a field, and directions in which it slides are pinned. That can leave one cell's modulus a fifth too high. The moduli are Voigt's averages, an upper bound. Neighbours are counted within 1.32 times the cation's usual distance to its three nearest anions, and their means are over the cations. The mean bond length averages each kind of bond's median. The formation energy is from the elements' crystals and molecules, whose runs had their own cutoff and k-meshes, with no correction. The electrons' responses are plain r²SCAN's. The spectrum is of independent electrons on a finer mesh, with the empty bands raised by HSE06's shift. Tauc's line is fitted where α is 30,000 to 200,000 per cm, and no gap is given where it ends well below the cells' lowest transitions. The index is at 633 nm, from ε∞ in a finite field, with that spectrum's dispersion.", "check_against_measurements": {"summary": "Against measurements on dense films and bulk glasses of oxides and oxynitrides, this method's mean error, and its root-mean-square error in a change, were: density 1% low and 5% (45 cases); Young's modulus 18% low and 21% (29 cases); index 1% high and 3% (34 cases); dielectric constant κ 3% low and 37% (76 cases); Tauc gap 13% low and 23% (31 cases, and 1 with no value). Over amorphous materials of all sorts, they were 1% high and 2% for 50 bond lengths, and 1% high and 13% for 53 coordination numbers. No formation energy or thermal conductivity was compared.", "properties": {"density": {"bar": "met", "least_change_taken_as_resolved": "12%"}, "Young's modulus": {"bar": "missed, with an error in a change of 21% (23% among films), against a bar of 11% and 64% for predicting no change", "least_change_taken_as_resolved": "26%"}, "refractive index": {"bar": "missed, with an error in a change of 4.1% among films, against a bar of 3.5% and 19% for predicting no change", "least_change_taken_as_resolved": "7%"}, "dielectric constant κ": {"bar": "missed, with an error in a change of 37% (45% among films), against a bar of 15% and 90% for predicting no change", "least_change_taken_as_resolved": "57%"}, "Tauc gap": {"bar": "missed, with an error in a change of 23%, against a bar of 9% and 39% for predicting no change", "least_change_taken_as_resolved": "26%"}, "mean bond length": {"bar": "missed, with an error in a change of 2.7% among films, against a bar of 2% and 22% for predicting no change", "least_change_taken_as_resolved": "4%"}, "mean coordination number": {"bar": "missed, with an error in a change of 13% (15% among films), against a bar of 10% and 69% for predicting no change", "least_change_taken_as_resolved": "17%"}}}, "atoms_in_the_cell": {"Hf": 27, "Mg": 9, "O": 63}, "density_g_per_cm3": 8.356, "youngs_modulus_gpa": 134.267, "mean_coordination": 6.028, "mean_bond_length_angstrom": 2.093, "formation_energy_ev_per_atom": -3.574, "static_dielectric_constant": 18.702, "refractive_index": 2.02, "tauc_gap_ev": 5.493, "bulk_modulus_gpa": 127.934, "shear_modulus_gpa": 50.663, "electronic_dielectric_constant": 3.967, "hse06_gap_between_levels_at_gamma_ev": 5.554, "failures": [], "structure_from_the_learned_potential": {"cubic_cell_side_angstrom": 10.657, "positions_angstrom": {"Hf": [[9.755, 7.024, 4.744], [3.591, 7.197, 8.045], [7.413, 2.065, 4.18], [5.029, 0.285, 2.215], [4.644, 7.404, 1.559], [3.645, 3.768, 8.075], [3.831, 1.789, 5.313], [0.031, 8.505, 7.602], [0.969, 8.819, 2.211], [6.884, 7.615, 7.039], [8.51, 9.906, 5.289], [9.484, 3.236, 9.013], [6.185, 8.815, 9.856], [6.57, 4.931, 9.358], [2.289, 9.526, 5.451], [0.478, 2.948, 5.986], [9.785, 6.05, 0.162], [8.87, 1.281, 1.522], [1.185, 3.393, 0.567], [8.337, 4.495, 6.125], [5.021, 5.013, 4.645], [7.202, 4.995, 2.41], [4.766, 1.195, 9.546], [1.182, 0.941, 8.504], [8.4, 0.235, 8.478], [2.05, 5.686, 2.645], [4.386, 3.77, 1.012]], "Mg": [[0.574, 5.702, 8.133], [2.844, 9.245, 10.162], [6.096, 8.029, 4.165], [10.071, 9.32, 10.569], [1.681, 1.394, 3.088], [10.032, 3.904, 3.28], [8.309, 8.321, 1.831], [5.775, 0.077, 6.639], [1.977, 5.999, 5.655]], "O": [[5.281, 3.255, 9.604], [8.816, 0.66, 3.934], [9.464, 10.105, 1.649], [6.049, 5.014, 0.676], [4.236, 7.707, 10.183], [2.586, 7.698, 1.978], [2.934, 7.777, 6.136], [2.858, 3.571, 10.071], [3.592, 5.636, 1.333], [4.463, 1.91, 7.538], [5.747, 1.263, 4.849], [5.354, 3.831, 2.902], [4.881, 10.122, 0.238], [8.566, 9.015, 7.375], [4.854, 9.022, 2.932], [0.058, 2.209, 2.077], [6.604, 9.158, 5.657], [3.951, 3.786, 5.86], [9.947, 1.698, 7.645], [8.085, 9.478, 10.011], [1.279, 10.151, 7.009], [6.269, 0.111, 8.699], [8.456, 4.559, 10.213], [0.293, 4.995, 1.632], [1.749, 1.728, 5.037], [5.826, 6.388, 3.101], [7.626, 3.849, 7.913], [6.905, 0.983, 2.295], [10.283, 8.968, 5.492], [10.118, 4.293, 7.276], [1.942, 8.112, 8.695], [1.36, 9.803, 0.59], [5.216, 8.484, 7.909], [0.362, 2.029, 10.026], [8.218, 3.178, 2.517], [10.225, 7.782, 1.121], [1.816, 2.669, 7.561], [6.48, 8.109, 1.041], [6.762, 3.885, 5.055], [2.488, 3.544, 2.125], [3.64, 1.181, 3.335], [9.263, 2.953, 5.085], [5.763, 6.556, 5.731], [8.299, 6.297, 1.492], [0.728, 7.071, 3.594], [8.792, 5.373, 4.008], [2.44, 5.447, 7.569], [3.252, 5.817, 4.178], [2.95, 0.396, 9.264], [10.134, 7.135, 9.106], [8.422, 6.47, 6.349], [8.284, 8.262, 3.876], [3.854, 10.523, 5.952], [8.478, 1.643, 10.121], [0.288, 4.597, 9.771], [0.344, 6.796, 6.453], [0.862, 4.452, 4.683], [7.762, 0.714, 6.531], [1.527, 10.067, 3.643], [7.005, 6.921, 8.997], [10.362, 10.158, 8.907], [4.478, 1.764, 0.872], [4.849, 5.454, 8.288]]}}, "structure_relaxed_by_dft": {"cubic_cell_side_angstrom": 10.631, "positions_angstrom": {"Hf": [[9.741, 7.003, 4.735], [3.591, 7.179, 8.021], [7.396, 2.056, 4.187], [5.008, 0.282, 2.214], [4.64, 7.352, 1.542], [3.635, 3.753, 8.058], [3.803, 1.779, 5.297], [0.045, 8.492, 7.593], [0.971, 8.799, 2.191], [6.879, 7.611, 7.017], [8.509, 9.88, 5.256], [9.454, 3.229, 9.001], [6.182, 8.793, 9.83], [6.55, 4.927, 9.35], [2.249, 9.511, 5.42], [0.464, 2.928, 5.983], [9.756, 6.034, 0.168], [8.84, 1.267, 1.532], [1.18, 3.383, 0.569], [8.321, 4.484, 6.116], [5.007, 4.993, 4.637], [7.195, 4.983, 2.413], [4.766, 1.189, 9.523], [1.187, 0.927, 8.501], [8.379, 0.249, 8.44], [2.039, 5.672, 2.646], [4.379, 3.757, 1.013]], "Mg": [[0.571, 5.691, 8.117], [2.857, 9.221, 10.143], [6.045, 8.013, 4.165], [10.04, 9.283, 10.534], [1.663, 1.392, 3.071], [10.007, 3.881, 3.276], [8.286, 8.301, 1.831], [5.751, 0.087, 6.606], [1.968, 5.992, 5.648]], "O": [[5.282, 3.25, 9.594], [8.806, 0.656, 3.894], [9.455, 10.07, 1.646], [6.01, 5.055, 0.685], [4.233, 7.668, 10.148], [2.592, 7.677, 1.96], [2.909, 7.772, 6.114], [2.852, 3.541, 10.04], [3.557, 5.605, 1.31], [4.466, 1.902, 7.521], [5.713, 1.259, 4.825], [5.347, 3.815, 2.894], [4.868, 10.089, 0.228], [8.547, 9.003, 7.335], [4.83, 8.989, 2.912], [0.049, 2.212, 2.072], [6.592, 9.143, 5.629], [3.938, 3.772, 5.851], [9.922, 1.697, 7.62], [8.077, 9.455, 9.978], [1.288, 10.137, 7.008], [6.264, 0.104, 8.663], [8.425, 4.528, 10.221], [0.286, 4.986, 1.639], [1.727, 1.711, 5.023], [5.82, 6.365, 3.113], [7.607, 3.855, 7.903], [6.884, 0.967, 2.285], [10.296, 8.959, 5.48], [10.096, 4.285, 7.262], [1.94, 8.093, 8.68], [1.358, 9.792, 0.57], [5.209, 8.469, 7.884], [0.351, 2.021, 10.007], [8.194, 3.162, 2.517], [10.204, 7.753, 1.123], [1.817, 2.65, 7.545], [6.468, 8.099, 1.045], [6.746, 3.88, 5.044], [2.481, 3.524, 2.128], [3.616, 1.176, 3.318], [9.234, 2.938, 5.074], [5.73, 6.533, 5.741], [8.271, 6.292, 1.485], [0.743, 7.072, 3.591], [8.778, 5.357, 3.994], [2.433, 5.432, 7.55], [3.242, 5.8, 4.175], [2.958, 0.39, 9.235], [10.11, 7.128, 9.091], [8.401, 6.46, 6.321], [8.29, 8.246, 3.867], [3.829, 10.488, 5.925], [8.445, 1.639, 10.087], [0.282, 4.586, 9.748], [0.333, 6.775, 6.444], [0.851, 4.446, 4.678], [7.745, 0.734, 6.474], [1.505, 10.059, 3.613], [7.001, 6.905, 8.972], [10.326, 10.139, 8.882], [4.473, 1.751, 0.873], [4.832, 5.442, 8.286]]}}, "run_times": ["melt and quench on the learned potential PET-MAD-S 1.6 (with VASP's single points, to correct its pressure), 6 runs (99 atoms): 5,594 to 7,441 s each on 4 vCPUs (AMD EPYC).", "r²SCAN+rVV10 relaxation in VASP, 6 runs (99 atoms): 330 to 657 s each on 16 vCPUs (AMD EPYC).", "r²SCAN response to a field in VASP, 4 runs (99 atoms): 709 to 1,779 s each on 16 vCPUs (AMD EPYC, Intel Xeon).", "r²SCAN+rVV10 force constants in VASP, 4 runs (99 atoms): 484 to 889 s each on 16 vCPUs (AMD EPYC, Intel Xeon).", "r²SCAN+rVV10 elastic constants in VASP, 6 runs (99 atoms): 837 to 1,225 s each on 16 vCPUs (AMD EPYC).", "HSE06 levels in VASP, 4 runs (99 atoms): 158 to 267 s each on 16 vCPUs (AMD EPYC, Intel Xeon).", "r²SCAN optical spectrum in VASP, 4 runs (99 atoms): 450 to 734 s each on 16 vCPUs (AMD EPYC, Intel Xeon)."]}